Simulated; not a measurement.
{"formula": "GeSi", "space_group": "F-43m", "property": "point defect", "of": {"defect": "Fe on Si's site"}, "method": {"name": "r²SCAN supercell at one k-point, searched from several starting structures in PBEsol, corrected for its size, and set against HSE06's band edges", "program": "VASP 6.6.1, with our DFT code for the band edges and the permittivity, and pydefect 0.10.1 for the correction", "known_error": "Twenty-nine levels of Ti to Cu, nearly all in tetrahedral semiconductors, were 0.2 eV from measured ones on average, but both in gaps of over 3.5 eV were 0.8 too high; formation energies were 0.5 eV off for Schottky and Frenkel pairs, nearly all in halides, and a like calculation of neutral oxygen vacancies was 0.8 eV off."}, "notes": ["Only the nearest neighbours are listed, so longer bonds may be left out."], "caution": "Some of these results are doubtful; see the notes after them.", "structure": {"cell": {"a": 5.545}, "sites": [["Ge", "4a", 0, 0, 0], ["Si", "4c", 0.25, 0.25, 0.25]], "relaxed_in": "r²SCAN", "starting_structure": "a calculated one from the Materials Project"}, "values": {"host_band_gap_eV": 1.1, "stable_charges": [0, -1], "further_charges_may_be_stable": true, "transition_levels": [{"charges": "0/-1", "above_valence_band_eV": 0.68, "below_conduction_band_eV": 0.42}], "formation_energy_with_fermi_level_at_valence_band_top_eV": {"0": 2.81, "-1": 3.49, "-2": 4.63}, "formation_energy_with_fermi_level_in_mid_gap_eV": 2.81, "growth_for_these_energies": {"favours_the_defect": "most", "chemical_potentials_from_elements_at_0_K_eV": {"Fe": -0.85, "Si": 0.0}, "in_equilibrium_with": ["the phases into which the crystal would decompose, in its place", "elemental Si", "solid FeSi₂ from the Materials Project"]}, "unpaired_electrons": {"0": 4, "-1": 3}, "capture_of_a_carrier": {"charge_before": -1, "captures": "hole", "zero_phonon_line_eV": 0.68, "relaxation_energy_eV": 0.1, "mean_phonon_energy_meV": 28, "huang_rhys_factor": 3.5, "classical_barrier_to_nonradiative_capture_eV": 0.89, "emission_peak_if_radiative_eV": 0.58, "emission_width_at_300_K_eV": 0.17}}, "ground_state": {"method": "r²SCAN", "program": "our DFT code", "energy_above_hull_meV_per_atom": 13, "magnetic_order": "none"}, "notes_on_the_results": {"notes": ["Charges from 0 to −4 were calculated, in a supercell of 54 atoms whose images lie 11.8 Å apart. There, at one mean-value k-point, away from Γ, VASP relaxed 26 defect structures with PBEsol, and then, with r²SCAN, the best at each charge that the defect held. A relaxation stops, often at its first step in the second functional, once it is predicted to gain under 4 meV more in the first or 8 meV in the second, and that gain is counted. One that runs out of steps may have up to 50 meV left. The size correction (after Kumagai and Oba) uses a static permittivity of 13.0.", "Aligned by the mean electrostatic potential, HSE06's valence-band top lies 0.20 eV below r²SCAN's, and its conduction-band bottom 0.13 eV above r²SCAN's, whose gap is 0.78 eV with the supercell's settings. Unless it is said below, a deep level stays put while those edges move, so its depth changes by that edge's shift.", "At a charge of −1, with three unpaired electrons and 88% of the atoms' spin on one Fe, it has 4 Ge at 2.35 Å, where Si had 4 Ge at 2.40 Å. At a charge of 0, with four unpaired electrons and 89% of the atoms' spin on one Fe, it has 4 Ge at 2.39 to 2.42 Å, where Si had 4 Ge at 2.40 Å.", "These energies put the crystal 13 meV per atom above its competing phases of other formulas, which is within the functional's error, so it is taken as level with them, which narrows the chemical potentials' range or fixes them.", "At a charge of −1 the defect can capture a hole from the valence-band top, which frees 0.68 eV. The atoms then move, by 1.6 amu^½ Å in mass-weighted distance, and give 0.10 eV to phonons, so the emission peaks at 0.58 eV. By the forces that set off that motion, the phonons' mean energy is 28 meV, and so the Huang–Rhys factor is 3.5. That makes the band 0.12 eV wide at half its height in the cold, and 0.17 eV at 300 K. The two states' parabolas cross 0.89 eV up, which is the classical barrier to capture without light. Any error in HSE06's gap passes into these energies. Stiff modes rule the phonons' mean energy, so the Huang–Rhys factor is a lower bound. This isn't the light of a transition within Fe's own d or f shells, which wasn't calculated. In our tests in GaN, this method's emission peaks were 0.15 to 0.9 eV too low.", "Where Fe has a partly filled d or f shell, its levels are less sure, since r²SCAN misplaces such a shell. No run was made at a positive charge, since the search stops where PBEsol shows no level of the defect's own for more holes, so such a state isn't ruled out.", "With the Fermi level at the valence-band top, the formation energy is 6.70 eV at a charge of −3 and 9.39 eV at −4. By these runs those charges are never stable, and in a larger cell the defect may not keep them.", "Another form of this crystal is 5 meV per atom lower, so this one may be unstable to a distortion that this supercell can't hold.", "The remaining notes are on the crystal's structure and ground state.", "At its size, the gap in r²SCAN is typically 20 to 40% too narrow, by our tests, and can be under half the real one."]}, "run_times": {"this_property": ["Our DFT code, r²SCAN single point (2 atoms, 6×6×6 k-mesh): 2 s on 4 vCPUs (AMD EPYC 9R05).", "Our DFT code, HSE06 single point with band energies (2 atoms, 7×7×7 k-mesh, bands at 2 k-points): 6 s on 16 vCPUs (AMD EPYC).", "Our DFT code, r²SCAN single point with band energies (2 atoms, 432 k-points, bands at 4 k-points): 3 s on 4 vCPUs (Intel Xeon 6975P-C).", "Our DFT code, r²SCAN DFPT Γ-point phonons, permittivity and Born charges with their ground state (2 atoms, 7×7×7 k-mesh, 10×10×10 k-mesh for the density and further k-points of its own for the field's response): 12 s on 4 vCPUs (Intel Xeon 6975P-C).", "pydefect, finite-size charge corrections, 31 runs: 2 to 3 s each on 4 vCPUs, summing to 71 s.", "Its runs, timed or not, include those on the perfect crystal, and any on an element, but not those behind its hull of competing phases."]}}